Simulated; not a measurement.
{"formula": "ZnGa2O4", "space_group": "Fd-3m", "property": "the elastic constants, and the bulk, shear and Young's moduli", "method": {"name": "small strains, starting from the crystal as relaxed in PBE", "program": "our DFT code", "run_in": "PBE", "as_run": ["Our DFT code strained the relaxed crystal, in PBE."], "in_general": "The cell is strained slightly along each independent direction, its atoms are relaxed, and the elastic constants are read from the stresses, in the ground state's own method and magnetic order. The moduli are Hill's means for a dense polycrystal at 0 K. They say how a perfect crystal gives at first, and nothing of when it yields or breaks. Our DFT code, VASP or ABINIT gives the forces and stresses, and our own scripts fit the constants to them. Outside our DFT code they also relax the atoms, and they correct VASP's stress for its cutoff."}, "notes": ["Our DFT code strained the relaxed crystal, in PBE."], "values": {"bulk_modulus_in_GPa": 169, "shear_modulus_in_GPa": 78, "Young's_modulus_in_GPa": 202}, "structure": {"origin_choice": 2, "cell": {"a": 8.448}, "sites": [["Zn", "8a", 0.125, 0.125, 0.125], ["Ga", "16d", 0.5, 0.5, 0.5], ["O", "32e", 0.2616, 0.2616, 0.2616]], "relaxed_in": "PBE", "starting_structure": "a calculated one from the Materials Project"}, "notes_on_the_results": {"notes": ["Elastic constants in GPa (atoms relaxed under strains of about 1%): C₁₁ = 234, C₁₂ = 137, C₄₄ = 106.", "A polycrystal, by Hill's mean: bulk modulus 169 GPa, shear modulus 77.7 GPa, Young's modulus 202 GPa, Poisson's ratio 0.30."]}, "run_times": {"this_calculation": ["Our DFT code, PBE relaxation in a fixed cell for the elastic constants, 2 runs (14 atoms, 5×5×5 k-mesh, 5 steps): 29 to 31 s each on 4 vCPUs (Intel Xeon)."]}}